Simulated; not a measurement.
{"formula": "Li5MnI8", "space_group": "Cmmm", "property": "electric field gradients and quadrupole couplings", "method": {"name": "r²SCAN+U+rVV10 (U = 1.7 eV on Mn)", "program": "dft", "known_error": "In our tests on 74 crystals, none a known magnet or with a U, 83 quadrupole couplings lay typically 10% from the measured ones, but small ones can be far off, and in four salts with nearly degenerate d orbitals Fe's Mössbauer splittings were mostly 1.6 to 3 times too large."}, "notes": ["The gradients are for atoms at rest. Vzz is the tensor's principal value of largest size. A coupling is the size of eQVzz/h, for the isotope's tabulated quadrupole moment Q (Stone, IAEA, INDC(NDS)-0833, 2021). A site's number counts its element's sites in the structure's order.", "Spin–orbit coupling is left out, which can move the gradients at and beside I. In our tests it moved some heavy elements' by next to nothing, and Bi's in Bi₂Se₃ by over half.", "The gradients are those of the magnetic state, whose order, uneven filling of the orbitals or slight distortion can give a site a gradient or an asymmetry that the structure's symmetry forbids. Where it makes a site's atoms differ, the largest is given. An NQR line leaves out the hyperfine field of that order, which would split it.", "The remaining notes are on the crystal's structure and ground state.", "r²SCAN+U+rVV10 can choose the wrong magnetic order, or give one to a crystal that really has none."], "caution": "Some of these results are doubtful; see the notes after them.", "values": {"sites": {"Li1": {"Vzz_1e21_V_per_m2": 0.03}, "Li2": {"Vzz_1e21_V_per_m2": 0.03}, "Mn": {"Vzz_1e21_V_per_m2": -0.85, "asymmetry": 0.11, "isotope": "55Mn", "quadrupole_coupling_size_MHz": 6.75, "highest_NQR_line_MHz": 2.02}, "I1": {"Vzz_1e21_V_per_m2": -4.34, "asymmetry": 0.43, "Vzz_axis": "along b (towards a neighbouring Li)", "isotope": "127I", "quadrupole_coupling_size_MHz": 72.1, "highest_NQR_line_MHz": 20.9}, "I2": {"Vzz_1e21_V_per_m2": 7.84, "asymmetry": 0.01, "Vzz_axis": "along b (towards a neighbouring Mn)", "isotope": "127I", "quadrupole_coupling_size_MHz": 130, "highest_NQR_line_MHz": 39.1}, "I3": {"Vzz_1e21_V_per_m2": 38.1, "asymmetry": 0.24, "Vzz_axis": "towards a neighbouring Mn", "isotope": "127I", "quadrupole_coupling_size_MHz": 634, "highest_NQR_line_MHz": 188}}}, "structure": {"cell": {"a": 8.3, "b": 11.992, "c": 8.26}, "sites": [["Li", "2a", 0, 0, 0], ["Li", "8m", 0.25, 0.25, 0.2451], ["Mn", "2d", 0, 0, 0.5], ["I", "4i", 0, 0.2578, 0], ["I", "4j", 0, 0.2461, 0.5], ["I", "8o", 0.2384, 0, 0.2607]], "relaxed_in": "r²SCAN+U+rVV10 (U = 1.7 eV on Mn)", "starting_structure": "a calculated one, made by putting other elements into a structure from the Materials Project or the Crystallography Open Database and relaxing it with the learned potential PET-OMat"}, "ground_state": {"method": "r²SCAN+U+rVV10", "program": "dft", "energy_above_hull_meV_per_atom": 36, "magnetic_order": "ferromagnetic", "kind_of_order_is_decided_in_this_method": false}, "notes_on_the_results": {"notes": ["By Löwdin's projections, I1's p orbital along the axis of Vzz holds 1.90 electrons, and the two across it 1.88 each on average; I2's p orbital along the axis of Vzz holds 1.84 electrons, and the two across it 1.89 each on average; I3's p orbital along the axis of Vzz holds 1.66 electrons, and the two across it 1.90 each on average. These counts move charge from anions to cations, so they compare only between sites with like neighbours, and to about 0.03 electron. In our tests such counts followed large changes of a gradient, but not always those of about 10%.", "At Li1, Li2 and Mn, a coarser mesh of k-points may change the gradient by up to a quarter, or by 0.04 × 10²¹ V/m² where it is small.", "At Li1 the asymmetry comes out as 0.29, and 7Li's coupling and highest NQR line as 0.027 and 0.014 MHz. Only Vzz is given as a value, and it shows only that the gradient is near zero, since in a metal so small a one may be mostly the k-mesh's noise.", "At Li2 the asymmetry comes out as 0.12, and 7Li's coupling and highest NQR line as 0.028 and 0.014 MHz. Only Vzz is given as a value, and it shows only that the gradient is near zero, since in a metal so small a one may be mostly the k-mesh's noise.", "The remaining notes are on the crystal's structure and ground state.", "The magnetic order is undecided, since the lowest states are too close to rank with confidence.", "The electrons with a U may settle in several states, and this is the lowest that a search found in this cell.", "The crystal comes out as a metal with its U, which suits insulators: a U favours moments, and an order of charges or orbitals that would open a gap can be missed.", "Spin–orbit coupling takes the ground state's density of states at the Fermi level from 0.28 to 0.38 per eV per atom."]}, "run_times": {"this_property": ["r²SCAN+U+rVV10 single point with electric field gradients, 2 runs (14 atoms, spin-polarised): 72 s (240 k-points) and 1.9 min (480 k-points) on 16 vCPUs (Intel Xeon).", "r²SCAN+U+rVV10 single point (14 atoms, 240 k-points, spin-polarised): 79 s on 16 vCPUs (Intel Xeon).", "Together these used 71 vCPU-minutes."]}}